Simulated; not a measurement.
{"material": "NiAs on AlSb(001)", "family": "semiconductors under one contact", "design": {"semiconductor": "AlSb", "face": "(001)", "contact": "NiAs"}, "name": "NiAs on AlSb(001)", "semiconductor": "AlSb", "semiconductor_face": "(001)", "contact": "NiAs", "contact_structure": "NiAs type", "contact_space_group": "P6_3/mmc", "spin": "none, so any magnetic order is left out", "terminating_element": null, "segregated_element": null, "method": "Periodic cells of alternating semiconductor and contact, each with two interfaces and its own orientation of the contact, which takes the strain. The learned potential PET-MAD chose each cell's endings and arrangement. Our DFT code then relaxed all but the semiconductor's middle in r²SCAN (PAW, 480 eV). A barrier joins r²SCAN's Fermi level to the bulk's HSE06 band edges through the electrostatic potential in that middle, with spin–orbit coupling in the valence edge. It and the interface energy are means of the cell's two interfaces. The interface energy is against the bulk semiconductor and the strained contact, whose strain energy is the learned potential's, at the chemical potentials given, and against the pure element for any added atoms. A relaxation has settled once its forces are under 0.12 eV/Å and the next step promises under 0.03 eV, or once they are under 0.35 eV/Å and two steps have gained under 0.03 eV.", "check_against_measurements": {"summary": "The calculated electron barriers were compared with 84 published values, for cleanly laid metals and a few silicides on 16 semiconductors, and their difference between two semiconductors under one contact was 0.42 eV off (root mean square), or 0.38 eV without two partly finished cases. Diamond, SiC, GaN and ZnO were then set aside, as their barriers had been 0.6 to 1.2 eV off in separate checks of changing the contact, and on the other eleven it was 0.30 eV off, against 0.58 eV for predicting none, with barriers that were 0.16 eV too low on average, and nearly 0.4 eV on ZnS, ZnTe and CdTe. The difference between two contacts on one III–V crystal was worse than predicting none, and so was that between two nitrides or other such compounds on Si or Ge. On Ge, counting a later comparison, six of the seven contacts that were calculated under 0.35 eV measure 0.49 to 0.60. The ordered alloys, InAs, GaSb, AlSb, AlP, BP, BAs, BeTe, CdSe, the polar faces of CdS, compound contacts on any of these but Si and Ge, hole barriers, interface energies and the effect of changing the face are unchecked.", "properties": {"electron barrier": {"bar": "missed, with an error in a change of 0.42 eV, against a bar of 0.40 and 1.50 for predicting no change, once two partly finished cases are counted", "least_change_taken_as_resolved": "0.45 eV"}}, "failed": {"a barrier's change between two contacts on one III–V crystal": "an error in a change of 0.22 eV, against a bar of 0.40 and 0.17 for predicting no change", "a barrier's change between two nitrides or other such compounds on Si or Ge": "an error in a change of 0.36 eV, against a bar of 0.40 and 0.26 for predicting no change"}}, "notes": ["arsenic's chemical potential is against its layers as r²SCAN relaxed them, which lie much further apart than in grey arsenic", "every interface is clean and at 0 K; the search lets the outer 3 to 4 Å of each crystal mix, which for a reactive metal can take up most or all of the contact, as that may be only 11 Å thick", "the search is short and can miss the lowest arrangement, and the barriers have no image lowering or band bending", "the k-mesh is shifted to leave out the zone's centre, so states at a band's very edge aren't sampled; a negative barrier means that the Fermi level lies in the band, and its size is rough", "VASP supplied the band edges' small steps from the k-mesh to the true extrema, and the spin–orbit shift"], "electron_barrier_eV": 1.0, "hole_barrier_eV": 0.58, "hse06_band_gap_eV": 1.57, "interface_energy_J_per_m2": 0.67, "values_are": "means over the cells", "cells_without_a_result": 0, "barrier_standard_error_eV": 0.1, "barrier_standard_error_is": "from the 0.14 eV by which such a contact's cells usually scatter", "chemical_potentials_against_the_elements_eV": {"Al": -0.27, "Sb": -0.27, "Ni": -0.29, "As": -0.29}, "cells": [{"contact_face": "(0001)", "contact_strains_percent": [2.9, -0.9], "area_angstrom2": 57.3, "formula": "Al27As33Ni31Sb24", "electron_barrier_eV": 0.98, "hole_barrier_eV": 0.59, "interface_energy_J_per_m2": 0.68, "rough_electron_barriers_at_the_semiconductors_upper_and_lower_faces_from_the_field_in_its_middle_eV": [1.03, 0.92], "k_mesh": [4, 4, 1], "largest_force_eV_per_angstrom": 0.043, "relaxation_settled": true, "thickest_mixed_layer_angstrom": 1.3, "contact_atoms": 64, "contact_atoms_over_3.6_angstrom_from_the_semiconductors": 43, "structure_from_the_learned_potential": {"lattice_angstrom": [[4.37, 4.37, 0.0], [-8.74, 4.37, 0.0], [-2.882, 2.868, 42.107]], "species": ["As", "As", "As", "As", "As", "Ni", "Ni", "Ni", "Ni", "Ni", "As", "As", "Al", "As", "As", "Ni", "Al", "Al", "Sb", "Sb", "Sb", "Al", "Al", "Al", "Sb", "Sb", "Sb", "Al", "Al", "Al", "Sb", "Sb", "Sb", "Al", "Al", "Al", "Sb", "Sb", "Sb", "Al", "Al", "Al", "Sb", "Sb", "Sb", "Al", "Al", "Al", "Sb", "Sb", "Sb", "Al", "Al", "Al", "Sb", "Sb", "Sb", "Al", "Al", "Al", "Sb", "Sb", "Sb", "Al", "Al", "Al", "As", "As", "As", "As", "Ni", "Ni", "Ni", "Ni", "Ni", "As", "As", "As", "As", "As", "Ni", "Ni", "Ni", "Ni", "Ni", "As", "As", "As", "As", "As", "Ni", "Ni", "Ni", "Ni", "Ni", "As", "As", "As", "As", "As", "Ni", "Ni", "Ni", "Ni", "Ni", "As", "As", "As", "As", "As", "Ni", "Ni", "Ni", "Ni", "Ni"], "cartesian_positions_angstrom": [[-1.752, 2.817, -15.402], [1.749, 3.753, -15.366], [-7.835, 4.628, -15.281], [-4.471, 5.478, -15.34], [-0.914, 6.366, -15.366], [-2.936, 6.918, -14.236], [-3.818, 3.499, -14.234], [-0.324, 4.29, -14.132], [-1.119, 0.751, -14.107], [-6.378, 6.154, -14.005], [1.109, 5.882, -13.173], [-2.364, 4.918, -13.118], [-5.808, 3.982, -13.018], [0.076, 2.362, -12.835], [-4.704, 7.543, -12.848], [-2.68, 6.678, -11.744], [-6.567, 6.488, -11.524], [-1.882, 2.177, -11.266], [-6.563, 4.207, -10.114], [-2.235, 4.619, -10.111], [2.202, 4.292, -9.914], [-4.39, 4.362, -8.537], [-0.049, 4.429, -8.502], [-4.34, 8.709, -8.452], [-4.364, 6.519, -6.948], [-0.007, 2.206, -6.979], [-4.365, 2.215, -6.952], [-2.185, 2.185, -5.408], [-2.185, 6.555, -5.408], [2.185, 2.185, -5.408], [-2.185, 4.37, -3.863], [-6.555, 4.37, -3.863], [2.185, 4.37, -3.863], [-8.74, 4.37, -2.318], [0.0, 4.37, -2.318], [-4.37, 4.37, -2.318], [0.0, 2.185, -0.772], [-4.37, 2.185, -0.772], [-4.37, 6.555, -0.772], [-2.185, 6.555, 0.772], [-6.555, 6.555, 0.772], [-2.185, 2.185, 0.772], [-6.555, 4.37, 2.318], [2.185, 4.37, 2.318], [-2.185, 4.37, 2.318], [0.0, 4.37, 3.863], [-4.37, 4.37, 3.863], [0.0, 0.0, 3.863], [-4.37, 2.185, 5.408], [-4.37, 6.555, 5.408], [0.0, 2.185, 5.408], [-6.553, 6.554, 6.96], [-2.184, 2.197, 6.938], [-2.19, 6.552, 6.958], [2.14, 4.4, 8.483], [-2.136, 4.357, 8.509], [-6.542, 4.362, 8.521], [4.321, 4.384, 9.992], [-4.313, 4.252, 10.04], [0.015, 4.413, 10.123], [-4.444, 6.52, 11.391], [-0.001, 2.189, 11.596], [0.014, 6.53, 11.743], [-2.379, 6.786, 12.955], [-6.512, 6.399, 13.06], [-0.929, 2.715, 14.012], [-2.415, 4.785, 14.348], [-6.088, 4.322, 14.417], [-3.441, 1.726, 14.467], [3.512, 3.564, 14.571], [-3.188, 7.152, 15.524], [1.938, 1.97, 15.556], [-4.092, 3.733, 15.588], [-0.459, 4.514, 15.609], [-1.39, 1.156, 15.677], [1.488, 3.944, 16.768], [-4.654, 5.759, 16.779], [-1.168, 6.599, 16.8], [-8.14, 4.874, 16.831], [-2.023, 3.114, 16.857], [-4.045, 3.698, 18.079], [-0.58, 4.629, 18.083], [-6.606, 6.34, 18.064], [-3.199, 7.236, 18.048], [-1.467, 1.002, 18.114], [0.905, 6.049, 19.337], [0.041, 2.546, 19.236], [-6.062, 4.305, 19.277], [-2.596, 5.205, 19.299], [-5.19, 7.796, 19.372], [-4.049, 3.709, 20.538], [-0.563, 4.56, 20.542], [-6.692, 6.321, 20.532], [-3.15, 7.216, 20.534], [-1.42, 1.112, 20.555], [-2.022, 3.114, 21.8], [1.46, 3.986, 21.764], [-4.647, 5.733, 21.757], [-1.15, 6.602, 21.78], [-8.145, 4.86, 21.788], [-4.037, 3.706, 23.009], [-0.548, 4.596, 23.026], [-6.664, 6.351, 22.991], [-3.196, 7.192, 23.011], [-1.436, 1.07, 23.013], [0.899, 6.056, 24.266], [0.032, 2.558, 24.249], [-6.051, 4.304, 24.187], [-2.579, 5.193, 24.27], [-5.198, 7.795, 24.272], [-4.04, 3.708, 25.483], [-0.591, 4.571, 25.529], [-6.66, 6.284, 25.426], [-3.114, 7.256, 25.477], [-1.465, 1.092, 25.457]]}, "structure_relaxed_in_r2scan": {"lattice_angstrom": [[4.37, 4.37, 0.0], [-8.74, 4.37, 0.0], [-2.877, 2.882, 42.129]], "species": ["As", "As", "As", "As", "As", "Ni", "Ni", "Ni", "Ni", "Ni", "As", "As", "Al", "As", "As", "Ni", "Al", "Al", "Sb", "Sb", "Sb", "Al", "Al", "Al", "Sb", "Sb", "Sb", "Al", "Al", "Al", "Sb", "Sb", "Sb", "Al", "Al", "Al", "Sb", "Sb", "Sb", "Al", "Al", "Al", "Sb", "Sb", "Sb", "Al", "Al", "Al", "Sb", "Sb", "Sb", "Al", "Al", "Al", "Sb", "Sb", "Sb", "Al", "Al", "Al", "Sb", "Sb", "Sb", "Al", "Al", "Al", "As", "As", "As", "As", "Ni", "Ni", "Ni", "Ni", "Ni", "As", "As", "As", "As", "As", "Ni", "Ni", "Ni", "Ni", "Ni", "As", "As", "As", "As", "As", "Ni", "Ni", "Ni", "Ni", "Ni", "As", "As", "As", "As", "As", "Ni", "Ni", "Ni", "Ni", "Ni", "As", "As", "As", "As", "As", "Ni", "Ni", "Ni", "Ni", "Ni"], "cartesian_positions_angstrom": [[-1.76, 2.81, -15.422], [1.743, 3.746, -15.378], [-7.841, 4.618, -15.246], [-4.488, 5.479, -15.329], [-0.928, 6.371, -15.391], [-2.947, 6.917, -14.209], [-3.831, 3.501, -14.236], [-0.329, 4.285, -14.135], [-1.148, 0.754, -14.091], [-6.394, 6.168, -13.961], [1.083, 5.874, -13.168], [-2.371, 4.932, -13.126], [-5.805, 3.991, -13.02], [0.074, 2.358, -12.845], [-4.721, 7.546, -12.839], [-2.682, 6.683, -11.724], [-6.568, 6.492, -11.509], [-1.892, 2.176, -11.288], [-6.554, 4.217, -10.112], [-2.224, 4.606, -10.116], [2.202, 4.3, -9.906], [-4.38, 4.36, -8.547], [-0.053, 4.438, -8.498], [-4.335, 8.702, -8.452], [-4.364, 6.515, -6.942], [-0.008, 2.205, -6.979], [-4.365, 2.217, -6.94], [-2.185, 2.185, -5.408], [-2.185, 6.555, -5.408], [2.185, 2.185, -5.408], [-2.185, 4.37, -3.863], [-6.555, 4.37, -3.863], [2.185, 4.37, -3.863], [-8.74, 4.37, -2.318], [0.0, 4.37, -2.318], [-4.37, 4.37, -2.318], [0.0, 2.185, -0.772], [-4.37, 2.185, -0.772], [-4.37, 6.555, -0.772], [-2.185, 6.555, 0.772], [-6.555, 6.555, 0.772], [-2.185, 2.185, 0.772], [-6.555, 4.37, 2.318], [2.185, 4.37, 2.318], [-2.185, 4.37, 2.318], [0.0, 4.37, 3.863], [-4.37, 4.37, 3.863], [0.0, 0.0, 3.863], [-4.37, 2.185, 5.408], [-4.37, 6.555, 5.408], [0.0, 2.185, 5.408], [-6.554, 6.554, 6.956], [-2.182, 2.192, 6.932], [-2.192, 6.551, 6.957], [2.144, 4.394, 8.47], [-2.152, 4.351, 8.484], [-6.56, 4.365, 8.504], [4.319, 4.39, 9.995], [-4.331, 4.257, 10.012], [0.005, 4.411, 10.088], [-4.421, 6.52, 11.389], [0.026, 2.196, 11.594], [0.055, 6.532, 11.684], [-2.311, 6.747, 12.919], [-6.483, 6.387, 13.051], [-0.953, 2.721, 14.0], [-2.424, 4.758, 14.324], [-6.087, 4.292, 14.394], [-3.422, 1.72, 14.469], [3.521, 3.577, 14.552], [-3.183, 7.157, 15.518], [1.926, 1.96, 15.522], [-4.11, 3.728, 15.588], [-0.45, 4.521, 15.599], [-1.35, 1.15, 15.692], [1.498, 3.952, 16.741], [-4.653, 5.761, 16.75], [-1.169, 6.593, 16.808], [-8.13, 4.876, 16.839], [-2.017, 3.105, 16.835], [-4.014, 3.714, 18.069], [-0.609, 4.614, 18.082], [-6.568, 6.326, 18.039], [-3.198, 7.23, 18.047], [-1.492, 0.996, 18.126], [0.894, 6.063, 19.32], [0.042, 2.551, 19.213], [-6.049, 4.301, 19.27], [-2.596, 5.206, 19.318], [-5.188, 7.8, 19.394], [-4.066, 3.732, 20.554], [-0.565, 4.581, 20.556], [-6.738, 6.338, 20.521], [-3.144, 7.225, 20.55], [-1.441, 1.139, 20.56], [-2.03, 3.121, 21.822], [1.44, 4.008, 21.786], [-4.68, 5.747, 21.783], [-1.158, 6.614, 21.809], [-8.157, 4.865, 21.77], [-4.036, 3.716, 23.036], [-0.555, 4.61, 23.052], [-6.701, 6.376, 23.001], [-3.216, 7.214, 23.026], [-1.43, 1.057, 23.035], [0.91, 6.06, 24.302], [0.033, 2.557, 24.278], [-6.048, 4.302, 24.191], [-2.577, 5.2, 24.281], [-5.197, 7.79, 24.298], [-4.011, 3.717, 25.529], [-0.593, 4.56, 25.575], [-6.628, 6.251, 25.449], [-3.106, 7.262, 25.509], [-1.467, 1.076, 25.501]]}}, {"contact_face": "(0001)", "contact_strains_percent": [-0.9, -4.7], "area_angstrom2": 95.5, "formula": "Al46As51Ni45Sb40", "electron_barrier_eV": 1.01, "hole_barrier_eV": 0.56, "interface_energy_J_per_m2": 0.67, "k_mesh": [4, 2, 1], "largest_force_eV_per_angstrom": 0.078, "relaxation_settled": true, "thickest_mixed_layer_angstrom": 0.2, "contact_atoms": 96, "contact_atoms_over_3.6_angstrom_from_the_semiconductors": 66, "structure_from_the_learned_potential": {"lattice_angstrom": [[4.37, 4.37, 0.0], [-13.11, 8.74, 0.0], [6.827, -2.924, 40.683]], "species": ["As", "As", "As", "As", "As", "As", "As", "As", "As", "Ni", "Ni", "Ni", "Ni", "Ni", "Ni", "Ni", "Ni", "Ni", "As", "As", "As", "As", "As", "As", "Al", "As", "Al", "Al", "Al", "Al", "Al", "Sb", "Sb", "Sb", "Sb", "Sb", "Al", "Al", "Al", "Al", "Al", "Sb", "Sb", "Sb", "Sb", "Sb", "Al", "Al", "Al", "Al", "Al", "Sb", "Sb", "Sb", "Sb", "Sb", "Al", "Al", "Al", "Al", "Al", "Sb", "Sb", "Sb", "Sb", "Sb", "Al", "Al", "Al", "Al", "Al", "Sb", "Sb", "Sb", "Sb", "Sb", "Al", "Al", "Al", "Al", "Al", "Sb", "Sb", "Sb", "Sb", "Sb", "Al", "Al", "Al", "Al", "Al", "Sb", "Sb", "Sb", "Sb", "Sb", "Al", "Al", "Al", "Al", "Al", "Sb", "Sb", "Sb", "Sb", "Sb", "Al", "Al", "Al", "Al", "Al", "As", "As", "As", "As", "As", "As", "As", "As", "Ni", "Ni", "Ni", "Ni", "Ni", "Ni", "Ni", "Ni", "Ni", "As", "As", "As", "As", "As", "As", "As", "As", "As", "Ni", "Ni", "Ni", "Ni", "Ni", "Ni", "Ni", "Ni", "Ni", "As", "As", "As", "As", "As", "As", "As", "As", "As", "Ni", "Ni", "Ni", "Ni", "Ni", "Ni", "Ni", "Ni", "Ni", "As", "As", "As", "As", "As", "As", "As", "As", "As", "Ni", "Ni", "Ni", "Ni", "Ni", "Ni", "Ni", "Ni", "Ni"], "cartesian_positions_angstrom": [[-0.131, 3.199, -15.928], [0.911, 6.541, -15.656], [-4.898, 8.002, -15.857], [-7.352, 10.524, -15.652], [-5.895, 4.548, -15.592], [-2.478, 5.562, -15.389], [-10.836, 9.624, -15.438], [-8.2, 7.092, -15.522], [3.13, 4.167, -15.173], [-5.303, 9.966, -14.53], [-6.136, 6.575, -14.417], [-8.782, 9.102, -14.345], [-1.419, 2.076, -14.348], [-3.911, 4.036, -14.305], [-7.893, 12.421, -14.249], [-3.102, 7.602, -14.39], [-0.629, 4.699, -14.26], [1.373, 2.842, -14.203], [-6.776, 8.598, -13.341], [-10.156, 7.533, -13.307], [-3.441, 9.578, -13.23], [0.198, 1.218, -12.92], [-4.185, 6.036, -12.931], [-8.775, 10.835, -12.742], [1.56, 4.954, -12.926], [-0.323, 6.624, -12.878], [-2.243, 3.495, -12.647], [-6.335, 6.574, -11.719], [2.128, 2.272, -11.698], [-2.292, 6.68, -11.43], [-6.79, 10.915, -11.273], [2.145, 4.486, -10.221], [-2.163, 4.348, -10.11], [-6.474, 8.657, -9.91], [-6.55, 4.489, -9.964], [-10.92, 8.855, -9.984], [0.034, 4.344, -8.595], [4.319, 4.424, -8.569], [-4.332, 4.306, -8.521], [-8.736, 8.752, -8.458], [-4.312, 8.74, -8.385], [-0.014, 2.202, -6.976], [-8.746, 6.578, -6.915], [-8.743, 10.976, -6.98], [0.002, 6.503, -6.977], [-4.346, 6.498, -6.951], [-6.555, 10.925, -5.408], [-2.185, 6.555, -5.408], [-6.555, 6.555, -5.408], [2.185, 2.185, -5.408], [-2.185, 2.185, -5.408], [-10.925, 8.74, -3.863], [-6.555, 4.37, -3.863], [-6.555, 8.74, -3.863], [2.185, 4.37, -3.863], [-2.185, 4.37, -3.863], [-4.37, 8.74, -2.318], [0.0, 4.37, -2.318], [-4.37, 4.37, -2.318], [-8.74, 8.74, -2.318], [-8.74, 13.11, -2.318], [-8.74, 6.555, -0.772], [0.0, 6.555, -0.772], [-4.37, 6.555, -0.772], [-8.74, 10.925, -0.772], [0.0, 2.185, -0.772], [-2.185, 6.555, 0.772], [2.185, 2.185, 0.772], [-2.185, 2.185, 0.772], [-6.555, 6.555, 0.772], [-6.555, 10.925, 0.772], [-6.555, 4.37, 2.318], [2.185, 4.37, 2.318], [-2.185, 4.37, 2.318], [-6.555, 8.74, 2.318], [-10.925, 8.74, 2.318], [0.0, 4.37, 3.863], [-8.74, 8.74, 3.863], [-8.74, 13.11, 3.863], [-4.37, 4.37, 3.863], [-4.37, 8.74, 3.863], [0.0, 6.555, 5.408], [-8.74, 10.925, 5.408], [0.0, 2.185, 5.408], [-4.37, 6.555, 5.408], [-8.74, 6.555, 5.408], [2.183, 2.193, 6.932], [-6.555, 6.552, 6.959], [-6.55, 10.889, 6.963], [-2.188, 2.198, 6.949], [-2.19, 6.575, 6.957], [-10.929, 8.743, 8.46], [2.203, 4.37, 8.481], [-2.237, 4.389, 8.497], [-6.545, 4.383, 8.537], [-6.504, 8.706, 8.55], [-0.014, 4.384, 9.959], [-8.757, 8.705, 9.994], [-13.09, 8.74, 10.028], [-4.384, 4.374, 10.118], [-4.317, 8.693, 10.139], [-0.074, 2.226, 11.493], [-8.723, 10.89, 11.541], [-8.84, 6.57, 11.585], [-0.06, 6.509, 11.587], [-4.282, 6.508, 11.769], [-6.623, 6.802, 13.023], [2.14, 2.568, 12.959], [-2.252, 2.336, 13.117], [-6.645, 10.831, 13.325], [-2.087, 6.276, 13.408], [2.092, 4.615, 14.398], [-6.247, 8.708, 14.577], [-1.551, 4.141, 14.69], [-9.797, 8.004, 14.865], [-0.652, 7.732, 14.851], [-7.255, 5.541, 15.015], [-8.807, 11.341, 14.993], [1.01, 1.618, 14.971], [0.477, 3.738, 15.916], [-2.146, 6.125, 15.983], [-6.781, 10.715, 16.076], [-7.834, 7.63, 16.073], [-3.044, 2.812, 16.003], [-4.414, 8.505, 16.07], [3.806, 4.612, 16.02], [-10.184, 9.849, 16.197], [-5.307, 5.17, 16.203], [-2.447, 8.018, 17.272], [-11.687, 8.407, 17.222], [-1.043, 2.246, 17.206], [2.364, 3.176, 17.288], [-5.8, 7.105, 17.314], [-0.033, 5.686, 17.159], [-3.416, 4.718, 17.411], [-4.833, 10.483, 17.353], [-8.241, 9.475, 17.528], [-5.5, 5.122, 18.693], [-1.854, 6.044, 18.603], [-7.706, 7.423, 18.658], [-4.313, 8.6, 18.659], [-10.216, 10.053, 18.68], [-6.836, 10.979, 18.673], [0.3, 3.698, 18.521], [3.88, 4.579, 18.578], [-2.944, 2.75, 18.586], [-0.537, 7.518, 19.916], [-1.51, 4.137, 20.027], [-7.315, 5.586, 20.143], [-3.918, 6.548, 19.785], [-9.732, 8.021, 19.857], [-6.318, 8.975, 19.886], [0.892, 1.725, 19.82], [-8.782, 11.442, 20.021], [1.864, 5.106, 19.726], [-5.273, 5.084, 21.239], [-2.075, 6.14, 21.215], [-7.805, 7.648, 21.229], [-4.377, 8.43, 21.238], [-10.228, 9.959, 21.19], [-6.807, 10.889, 21.217], [0.537, 3.664, 21.132], [3.776, 4.721, 21.152], [-2.951, 2.643, 21.159], [-3.424, 4.685, 22.596], [-0.043, 5.597, 22.409], [-5.816, 7.076, 22.476], [-2.406, 8.076, 22.582], [-8.284, 9.495, 22.581], [-4.866, 10.477, 22.43], [2.44, 3.186, 22.456], [-11.664, 8.553, 22.359], [-0.986, 2.213, 22.489], [-5.43, 5.262, 23.866], [-1.925, 6.075, 23.79], [-7.773, 7.313, 23.804], [-4.294, 8.661, 23.839], [-10.194, 10.038, 23.806], [-6.945, 11.081, 23.776], [0.433, 3.604, 23.707], [3.978, 4.496, 23.754], [-2.985, 2.685, 23.672]]}, "structure_relaxed_in_r2scan": {"lattice_angstrom": [[4.37, 4.37, 0.0], [-13.11, 8.74, 0.0], [6.848, -2.919, 40.685]], "species": ["As", "As", "As", "As", "As", "As", "As", "As", "As", "Ni", "Ni", "Ni", "Ni", "Ni", "Ni", "Ni", "Ni", "Ni", "As", "As", "As", "As", "As", "As", "Al", "As", "Al", "Al", "Al", "Al", "Al", "Sb", "Sb", "Sb", "Sb", "Sb", "Al", "Al", "Al", "Al", "Al", "Sb", "Sb", "Sb", "Sb", "Sb", "Al", "Al", "Al", "Al", "Al", "Sb", "Sb", "Sb", "Sb", "Sb", "Al", "Al", "Al", "Al", "Al", "Sb", "Sb", "Sb", "Sb", "Sb", "Al", "Al", "Al", "Al", "Al", "Sb", "Sb", "Sb", "Sb", "Sb", "Al", "Al", "Al", "Al", "Al", "Sb", "Sb", "Sb", "Sb", "Sb", "Al", "Al", "Al", "Al", "Al", "Sb", "Sb", "Sb", "Sb", "Sb", "Al", "Al", "Al", "Al", "Al", "Sb", "Sb", "Sb", "Sb", "Sb", "Al", "Al", "Al", "Al", "Al", "As", "As", "As", "As", "As", "As", "As", "As", "Ni", "Ni", "Ni", "Ni", "Ni", "Ni", "Ni", "Ni", "Ni", "As", "As", "As", "As", "As", "As", "As", "As", "As", "Ni", "Ni", "Ni", "Ni", "Ni", "Ni", "Ni", "Ni", "Ni", "As", "As", "As", "As", "As", "As", "As", "As", "As", "Ni", "Ni", "Ni", "Ni", "Ni", "Ni", "Ni", "Ni", "Ni", "As", "As", "As", "As", "As", "As", "As", "As", "As", "Ni", "Ni", "Ni", "Ni", "Ni", "Ni", "Ni", "Ni", "Ni"], "cartesian_positions_angstrom": [[-0.148, 3.23, -15.937], [0.876, 6.494, -15.559], [-4.956, 7.986, -15.9], [-7.357, 10.517, -15.657], [-5.95, 4.536, -15.539], [-2.518, 5.565, -15.408], [-10.888, 9.647, -15.341], [-8.213, 7.088, -15.537], [3.132, 4.161, -15.171], [-5.304, 9.945, -14.57], [-6.13, 6.569, -14.381], [-8.813, 9.091, -14.363], [-1.378, 2.085, -14.328], [-3.959, 4.069, -14.287], [-7.897, 12.362, -14.239], [-3.234, 7.582, -14.438], [-0.593, 4.797, -14.298], [1.352, 2.898, -14.187], [-6.79, 8.633, -13.363], [-10.14, 7.491, -13.314], [-3.433, 9.563, -13.255], [0.25, 1.194, -12.972], [-4.138, 6.042, -12.891], [-8.775, 10.804, -12.731], [1.576, 4.982, -12.935], [-0.279, 6.654, -12.814], [-2.249, 3.515, -12.666], [-6.333, 6.595, -11.74], [2.118, 2.271, -11.691], [-2.257, 6.656, -11.385], [-6.789, 10.914, -11.268], [2.157, 4.486, -10.206], [-2.142, 4.327, -10.093], [-6.466, 8.649, -9.918], [-6.549, 4.502, -9.978], [-10.926, 8.851, -9.976], [0.051, 4.341, -8.578], [4.318, 4.418, -8.556], [-4.33, 4.308, -8.522], [-8.729, 8.742, -8.458], [-4.308, 8.738, -8.386], [-0.012, 2.198, -6.963], [-8.745, 6.571, -6.911], [-8.742, 10.968, -6.974], [0.002, 6.507, -6.97], [-4.345, 6.498, -6.946], [-6.555, 10.925, -5.408], [-2.185, 6.555, -5.408], [-6.555, 6.555, -5.408], [2.185, 2.185, -5.408], [-2.185, 2.185, -5.408], [-10.925, 8.74, -3.863], [-6.555, 4.37, -3.863], [-6.555, 8.74, -3.863], [2.185, 4.37, -3.863], [-2.185, 4.37, -3.863], [-4.37, 8.74, -2.318], [0.0, 4.37, -2.318], [-4.37, 4.37, -2.318], [-8.74, 8.74, -2.318], [-8.74, 13.11, -2.318], [-8.74, 6.555, -0.772], [0.0, 6.555, -0.772], [-4.37, 6.555, -0.772], [-8.74, 10.925, -0.772], [0.0, 2.185, -0.772], [-2.185, 6.555, 0.772], [2.185, 2.185, 0.772], [-2.185, 2.185, 0.772], [-6.555, 6.555, 0.772], [-6.555, 10.925, 0.772], [-6.555, 4.37, 2.318], [2.185, 4.37, 2.318], [-2.185, 4.37, 2.318], [-6.555, 8.74, 2.318], [-10.925, 8.74, 2.318], [0.0, 4.37, 3.863], [-8.74, 8.74, 3.863], [-8.74, 13.11, 3.863], [-4.37, 4.37, 3.863], [-4.37, 8.74, 3.863], [0.0, 6.555, 5.408], [-8.74, 10.925, 5.408], [0.0, 2.185, 5.408], [-4.37, 6.555, 5.408], [-8.74, 6.555, 5.408], [2.185, 2.186, 6.935], [-6.554, 6.556, 6.961], [-6.548, 10.892, 6.965], [-2.184, 2.193, 6.947], [-2.189, 6.572, 6.955], [-10.918, 8.738, 8.463], [2.21, 4.366, 8.472], [-2.225, 4.386, 8.483], [-6.548, 4.381, 8.524], [-6.509, 8.71, 8.548], [-0.005, 4.388, 9.95], [-8.751, 8.709, 10.011], [-13.083, 8.722, 10.021], [-4.378, 4.373, 10.09], [-4.314, 8.702, 10.132], [-0.065, 2.223, 11.47], [-8.723, 10.889, 11.578], [-8.839, 6.567, 11.605], [-0.058, 6.516, 11.577], [-4.271, 6.502, 11.745], [-6.593, 6.796, 13.025], [2.118, 2.562, 12.976], [-2.233, 2.304, 13.094], [-6.646, 10.84, 13.357], [-2.088, 6.258, 13.385], [2.067, 4.611, 14.39], [-6.211, 8.698, 14.569], [-1.554, 4.124, 14.634], [-9.808, 8.033, 14.884], [-0.682, 7.703, 14.863], [-7.225, 5.541, 15.031], [-8.835, 11.326, 15.026], [0.992, 1.58, 14.979], [0.471, 3.714, 15.893], [-2.192, 6.094, 15.972], [-6.772, 10.779, 16.056], [-7.818, 7.626, 16.058], [-3.071, 2.962, 16.031], [-4.377, 8.48, 16.042], [3.778, 4.596, 16.03], [-10.206, 9.879, 16.223], [-5.288, 5.134, 16.226], [-2.442, 8.011, 17.275], [-11.698, 8.43, 17.269], [-1.066, 2.268, 17.152], [2.329, 3.189, 17.333], [-5.803, 7.103, 17.246], [-0.044, 5.709, 17.049], [-3.427, 4.738, 17.495], [-4.823, 10.483, 17.327], [-8.233, 9.492, 17.481], [-5.542, 5.16, 18.719], [-1.81, 6.031, 18.611], [-7.688, 7.431, 18.651], [-4.348, 8.59, 18.647], [-10.212, 10.03, 18.674], [-6.829, 10.959, 18.667], [0.271, 3.744, 18.51], [3.837, 4.64, 18.576], [-2.986, 2.688, 18.588], [-0.553, 7.536, 19.914], [-1.512, 4.136, 20.015], [-7.324, 5.595, 20.139], [-3.938, 6.566, 19.78], [-9.712, 8.004, 19.84], [-6.314, 8.954, 19.915], [0.883, 1.736, 19.771], [-8.776, 11.433, 19.965], [1.856, 5.097, 19.798], [-5.244, 5.097, 21.255], [-2.114, 6.152, 21.188], [-7.815, 7.633, 21.269], [-4.339, 8.427, 21.249], [-10.212, 9.974, 21.17], [-6.81, 10.878, 21.201], [0.542, 3.609, 21.139], [3.804, 4.686, 21.148], [-2.967, 2.713, 21.154], [-3.408, 4.719, 22.665], [-0.036, 5.589, 22.325], [-5.813, 7.098, 22.491], [-2.376, 8.089, 22.626], [-8.302, 9.514, 22.574], [-4.874, 10.481, 22.458], [2.448, 3.154, 22.51], [-11.655, 8.56, 22.324], [-0.989, 2.192, 22.473], [-5.405, 5.289, 23.897], [-1.842, 6.074, 23.764], [-7.774, 7.33, 23.847], [-4.312, 8.622, 23.84], [-10.263, 9.924, 23.816], [-6.946, 11.111, 23.748], [0.41, 3.609, 23.704], [3.996, 4.536, 23.74], [-3.021, 2.655, 23.644]]}}], "notes_on_the_results": {"notes": ["the chemical potentials given are in the middle of the range that the two crystals allow; the search could add or remove atoms at those, as if from a reservoir, and the interface energy includes what that gained; had the two crystals been their only source, with pure elements left over, the same cells would give about 0.9 J/m², or less if those elements reacted in turn"]}, "run_times": ["structure search with the learned potential PET-MAD, 2 runs (115 to 182 atoms): 465 to 1,074 s each on 16 vCPUs (AMD EPYC).", "r²SCAN relaxation in our DFT code, 2 runs (115 to 182 atoms): 117 to 266 s each on 16 vCPUs (AMD EPYC).", "r²SCAN single point in our DFT code (115 atoms): 580 s on 16 vCPUs (AMD EPYC).", "r²SCAN single point in our DFT code (182 atoms): 122 s on 60 vCPUs (AMD EPYC)."]}